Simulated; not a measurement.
{"formula": "K2Sn2S5", "space_group": "C2/c", "property": "Bader charges", "method": {"name": "r²SCAN+rVV10, with Bader's analysis of the density", "program": "our DFT code", "known_error": "In our tests on over 100 crystals, our DFT code's and VASP's mean charges of an element differed by 0.01 e in the median, and by about 0.3 e at most, in perchlorates, where our DFT code's match a calculation with all the electrons."}, "notes": ["Sites are numbered by element in the order of the structure's list, and are given only where an element's atoms differ by 0.05 e or more.", "A Bader charge is not an oxidation state: in a salt it's usually smaller, and in an alloy it also counts how the atoms share the space.", "Our own script averages the atoms' charges, and gives any maximum of the density on a bond between two like atoms of a non-metal or metalloid to those atoms.", "The values leave out spin–orbit coupling.", "The remaining notes are on the crystal's structure and ground state.", "The gap in r²SCAN+rVV10 is typically 20 to 30% too narrow, by our tests."], "structure": {"cell": {"a": 11.04, "b": 7.705, "c": 11.628, "beta": 108.19}, "sites": [["K", "8f", 0.2219, 0.1653, 0.3177], ["Sn", "8f", 0.0934, 0.3419, 0.9416], ["S", "4e", 0, 0.8236, 0.25], ["S", "8f", 0.02, 0.3677, 0.1191], ["S", "8f", 0.1965, 0.0476, 0.0396]], "relaxed_in": "r²SCAN+rVV10", "starting_structure": "a calculated one from the Materials Project"}, "values": {"mean_charges_e": {"K": 0.83, "Sn": 1.61, "S": -0.98}, "charges_of_unlike_sites_e": {"S1": -0.94, "S2": -0.97, "S3": -1.0}, "mean_basin_volumes_Å3": {"K": 21.0, "Sn": 16.8, "S": 31.9}}, "ground_state": {"method": "r²SCAN+rVV10", "program": "our DFT code", "energy_above_hull_meV_per_atom": 0, "magnetic_order": "none"}, "run_times": {"this_property": ["Our DFT code, r²SCAN+rVV10 single point with Bader charges (18 atoms, 96 k-points): 15 s on 16 vCPUs (AMD EPYC)."]}}